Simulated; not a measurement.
{"formula": "Y4P3", "space_group": "R-3m", "property": "Bader charges", "method": {"name": "r²SCAN+rVV10, with Bader's analysis of the density", "program": "our DFT code", "known_error": "In our tests on over 100 crystals, our DFT code's and VASP's mean charges of an element differed by 0.01 e in the median, and by about 0.3 e at most, in perchlorates, where our DFT code's match a calculation with all the electrons."}, "notes": ["Sites are numbered by element in the order of the structure's list, and are given only where an element's atoms differ by 0.05 e or more.", "A Bader charge is not an oxidation state: in a salt it's usually smaller, and in an alloy it also counts how the atoms share the space.", "Our own script averages the atoms' charges, and gives any maximum of the density on a bond between two like atoms of a non-metal or metalloid to those atoms.", "Electrons between the atoms, as in an electride, count as an atom's unless the density has a maximum there."], "structure": {"cell": {"a": 3.987, "c": 38.052}, "sites": [["Y", "6c", 0, 0, 0.1251], ["Y", "6c", 0, 0, 0.3749], ["P", "3a", 0, 0, 0], ["P", "6c", 0, 0, 0.247]], "relaxed_in": "r²SCAN+rVV10", "starting_structure": "a calculated one from the Alexandria database"}, "values": {"mean_charges_e": {"Y": 1.48, "P": -1.98}, "charges_of_unlike_sites_e": {"Y1": 1.17, "Y2": 1.8, "P1": -1.92, "P2": -2.01}, "mean_basin_volumes_Å3": {"Y": 20.5, "P": 30.9}}, "ground_state": {"method": "r²SCAN+rVV10", "program": "our DFT code", "energy_above_hull_meV_per_atom": 26, "magnetic_order": "none"}, "run_times": {"this_property": ["Our DFT code, r²SCAN+rVV10 single point with Bader charges (7 atoms, 675 k-points): 20 s on 4 vCPUs (AMD EPYC)."]}}